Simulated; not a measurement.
{"formula": "HfPd6Ga", "space_group": "P4/mmm", "property": "plasma frequency and Fermi velocity", "method": {"name": "r²SCAN", "program": "The DFT code and BoltzTraP2 26.3.1", "known_error": "In our tests on 28 metals, its plasma frequencies missed the measured ones by 13% in the median and were mostly too high, most of all in the magnets Fe and FeSn, at 1.7 and 2.6 times the measured."}, "notes": ["BoltzTraP2 interpolated the bands from 168 irreducible k-points. The sums over the Fermi surface are at 300 K, without spin–orbit coupling. The plasma frequency is Drude's, unscreened. All electrons are taken to have one mean free path λ, which isn't calculated. Correlations that make electrons heavier are left out."], "caution": "The crystal's structure or ground state is in some doubt; see the notes after the results.", "structure": {"cell": {"a": 5.588, "c": 3.912}, "sites": [["Hf", "1a", 0, 0, 0], ["Pd", "2f", 0, 0.5, 0], ["Pd", "4k", 0.2516, 0.2516, 0.5], ["Ga", "1c", 0.5, 0.5, 0]], "relaxed_in": "r²SCAN", "starting_structure": "a calculated one from the Alexandria database"}, "values": {"plasma_frequency_eV": 3.69, "rms_fermi_velocity_1e5_m_per_s": 5.27, "resistivity_times_mean_free_path_1e-16_ohm_m2": 21.7, "lowest_plasma_frequency_eV": 3.61, "highest_plasma_frequency_eV": 3.86, "resistivity_times_mean_free_path_along_best_axis_1e-16_ohm_m2": 19.8, "resistivity_times_mean_free_path_along_worst_axis_1e-16_ohm_m2": 22.9}, "ground_state": {"method": "r²SCAN", "program": "dft", "energy_above_hull_meV_per_atom": 17, "magnetic_order": "none"}, "notes_on_the_results": {"notes": ["The plasma frequency is 3.61 eV in the ab plane and 3.86 along c, with a root mean square of 3.69. On their own k-mesh, these sums have 0.29 states per eV and atom at the Fermi level.", "The resistivity times λ is 22.9 × 10⁻¹⁶ Ω m² in the ab plane and 19.8 along c, with a harmonic mean of 21.7.", "The remaining notes are on the crystal's structure and ground state.", "Another structure of this formula, one built by analogy with a form of HfPt₆Ga, in space group P4/mmm too but with its atoms arranged differently, lies 16 meV per atom below the crystal."]}, "run_times": {"this_property": ["r²SCAN single point with band energies, 2 runs (8 atoms, 350 k-points): 17 s (bands at 70 k-points) and 32 s (bands at 168 k-points) on 4 vCPUs (AMD EPYC).", "r²SCAN single point with band energies (8 atoms, 350 k-points, bands at 320 k-points): 14 s on 16 vCPUs (AMD EPYC).", "BoltzTraP2, band interpolation and Boltzmann transport, 2 runs (8 atoms): 5 s (8 bands, 70 irreducible k-points) and 5 s (6 bands, 168 irreducible k-points) on 4 vCPUs (Intel Xeon).", "Together these used 7.7 vCPU-minutes."]}}